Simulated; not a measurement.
{"formula": "ZrO2", "space_group": "P4/n", "property": "band gap", "method": {"name": "HSE06, without phonons or spin–orbit coupling, but for the values that name the coupling", "program": "dft", "known_error": "In our tests on crystals other than halides to which it gave 4 to 6 eV, HSE06 missed 14 measured band gaps by 0.4 eV on average, nearly always too narrow, and 28 edges of absorption by as much, either way."}, "notes": ["HSE06's band edges were sought on its k-mesh, at points where the ground state's bands lie at or near their edges, and where its own levels pointed to a narrower gap. So a place that symmetry doesn't fix is usually taken from those bands, and is only rough.", "Coordinates of k are in the reciprocal axes of the conventional cell."], "structure": {"origin_choice": 2, "cell": {"a": 8.081, "c": 5.03}, "sites": [["Zr", "2c", 0.25, 0.25, 0.1819], ["Zr", "8g", 0.0751, 0.6177, 0.2458], ["O", "2a", 0.25, 0.75, 0], ["O", "2b", 0.25, 0.75, 0.5], ["O", "8g", 0.0432, 0.1607, 0.9248], ["O", "8g", 0.0462, 0.36, 0.3885]], "relaxed_in": "r²SCAN", "starting_structure": "a calculated one from the Materials Project"}, "values": {"band_gap_eV": 5.02, "gap_type": "indirect", "valence_top_at": "near k = (0.25, 0.42, 0)", "conduction_bottom_at": "Z", "least_direct_gap_eV": 5.22, "least_direct_gap_at": "Z", "band_gap_with_spin_orbit_eV": 5.02}, "measured": ["Measured on ZrO2 (phase not stated): band gap 5.6 eV (nominal reported gap).", "Measured on ZrO2 (phase not stated): band gap 5.8 eV.", "Measured on ZrO2 (phase not stated): band gap 5.8 eV (indirect).", "Measured on ZrO2 (monoclinic, P21/c): smallest direct gap 5.3 eV (electron energy loss spectroscopy)."], "ground_state": {"method": "r²SCAN", "program": "dft", "energy_above_hull_meV_per_atom": 48, "band_gap_eV": 3.96, "magnetic_order": "none"}, "notes_on_the_results": {"notes": ["Spin–orbit coupling doesn't change the gap in r²SCAN on this structure, and so is taken not to change HSE06's.", "The remaining notes are on the crystal's structure and ground state.", "The crystal lies 48 meV per atom above another structure of this formula, a measured one (COD 2300296) in space group P2_1/c."]}, "run_times": {"this_property": ["HSE06 single point with band energies (30 atoms, 16 k-points, bands at 2 k-points): 19 s on 16 vCPUs (AMD EPYC).", "r²SCAN+SOC single point with band energies (30 atoms, 24 k-points, with a search for the band edges over many further k-points): 21 s on 16 vCPUs (AMD EPYC).", "Together these used 11 vCPU-minutes.", "Of these, the runs added for a study of the band edges with spin–orbit coupling (methods run: r²SCAN+SOC) used 5.6 vCPU-minutes.", "A calculation may also rest on runs that weren't added for it."]}}